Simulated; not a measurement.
{"formula": "In3GaSb4", "space_group": "I-42m", "property": "surface energy and band edges", "of": {"face": "(0 0 1)", "termination": "half a plane of In, with 2 Sb at 1.66 Å beneath it as cut"}, "method": {"name": "r²SCAN+rVV10 on a slab, with HSE06 for the band edges that are marked so", "program": "dft", "known_error": "In our tests on ten faces, ionisation energies were on average 0.4 eV off in HSE06 and 0.8 in r²SCAN, and up to 1.1 and 1.7 too low (MgO), and seven faces' affinities 0.3 and 0.4 eV off on average, and up to 0.9 and 1.2; the surface energy is untested."}, "notes": ["The cut leaves half of one plane on each side, and a face that ends in a whole plane can have very different values.", "The cut breaks 9.7 In–Sb (2.81 Å) bonds per nm², for the two new faces together.", "The slab is bare and stoichiometric. A learned potential (PET-OMat) chose its cut and starting positions, from which r²SCAN+rVV10 relaxed it, with its middle held. A reconstruction may have been missed.", "The remaining notes are on the crystal's structure and ground state.", "With spin–orbit coupling a gap in r²SCAN+rVV10 is usually too narrow, so it needn't be nearer the real one than the gap without."], "caution": "Some of these results are doubtful; see the notes after them.", "structure": {"cell": {"a": 6.419, "c": 12.813}, "sites": [["In", "2a", 0, 0, 0], ["In", "4d", 0, 0.5, 0.25], ["Ga", "2b", 0, 0, 0.5], ["Sb", "8i", 0.2384, 0.2384, 0.3794]], "relaxed_in": "r²SCAN+rVV10", "starting_structure": "a calculated one from the Alexandria database", "slab": {"atoms": 24, "thickness_A": 19.2, "surface_cell": {"a": 6.42, "b": 6.42, "gamma": 90.0}}}, "values": {"surface_energy_J_per_m2": 0.73, "ionisation_energy_eV": 4.42, "electron_affinity_eV": 4.27, "ionisation_energy_hse06_eV": 4.52, "electron_affinity_hse06_eV": 4.09, "gap_at_face_eV": 0.16, "tensile_surface_stress_averaged_over_directions_N_per_m": 0.5, "outer_atoms_move_out_from_slab_middle_A": {"In": -1.37}}, "ground_state": {"method": "r²SCAN+rVV10", "program": "dft", "energy_above_hull_meV_per_atom": 5, "magnetic_order": "none"}, "notes_on_the_results": {"notes": ["Relaxing moves In atoms by up to 1.4 Å, so the values are of a face that has rearranged, and may no longer end as it was cut.", "The values leave out spin–orbit coupling, which takes the crystal's gap from 0.16 to 0.00 eV, and can move both band edges. If it inverts the bands, the real face may have states that cross the gap.", "The remaining notes are on the crystal's structure and ground state.", "In r²SCAN+rVV10, a gap as narrow as this crystal's is often half the real one, or less."]}, "run_times": {"this_property": ["The learned potential PET-OMat, first guess at the structure, which DFT may not use (8 atoms): 7 s on 4 vCPUs (AMD EPYC).", "The learned potential PET-OMat, screening and relaxations of candidate slabs, 4 runs (at most 128 atoms): from 51 s (1 face) to 4.2 min (13 faces) on 16 vCPUs, summing to 6.8 min.", "r²SCAN+rVV10 single point, 24 runs: from 17 s (24 atoms, 9 k-points, cell with vacuum) to 6.1 min (64 atoms, 36 k-points, cell with vacuum) on 16 vCPUs, summing to 32 min.", "r²SCAN+rVV10 single point, 6 runs: from 14 s (8 atoms, 128 k-points) to 47 s (16 atoms, 60 k-points) on 4 vCPUs, summing to 2.6 min.", "r²SCAN+rVV10 relaxation in a fixed cell, 11 runs (cell with vacuum): from 20 s (16 atoms, 16 k-points, 4 steps) to 3.2 min (48 atoms, 8 k-points, 11 steps) on 16 vCPUs (AMD EPYC), summing to 18 min.", "r²SCAN+rVV10 single point with band energies, 4 runs (cell with vacuum): from 31 s (24 atoms, 25 k-points, bands at 16 k-points) to 3.5 min (64 atoms, 10 k-points, bands at 17 k-points) on 16 vCPUs (AMD EPYC), summing to 7.9 min.", "r²SCAN+rVV10 single point with band energies (8 atoms, 75 k-points, bands at 1 k-point): 11 s on 4 vCPUs (AMD EPYC).", "HSE06 single point with band energies, 2 runs (8 atoms, 75 k-points): 39 s (bands at 1 k-point) and 44 s (bands at 3 k-points) on 16 vCPUs (AMD EPYC).", "HSE06 single point, 3 runs (cell with vacuum): from 4.2 min (16 atoms, 9 k-points) to 25 min (24 atoms, 12 k-points) on 16 vCPUs (AMD EPYC), summing to 38 min.", "HSE06 single point, 2 runs (48 atoms, 6 k-points, cell with vacuum): 81 min to 3.0 h each on 32 vCPUs (AMD EPYC).", "Together these used 168 vCPU-hours.", "These runs were for 6 cuts of its faces together."]}}